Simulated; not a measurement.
{"formula": "Cs2KMn3Cl9", "space_group": "R3m", "property": "orbital make-up of the electronic states", "method": {"name": "r²SCAN+U+rVV10 (U = 1.7 eV on Mn), with Löwdin's projections of the states", "program": "our DFT code", "known_error": "In our tests on eleven compounds of Cr to Ni, VASP's U, which acts on other orbitals than our DFT code's, gave the d states 1 to 9 points more of the valence edge, in one made the lowest empty state another band's, and moved the d states' centre up by up to 0.4 eV and the anion's p down by up to 0.6 in the five where those were compared, while another choice of orbitals often changes a share by 10 to 60% of itself."}, "notes": ["Our DFT code projects the states on free atoms' orbitals, made orthogonal by Löwdin's method, and our own script averages over energy, so counts and shares are approximate.", "A shell's centre is the mean energy of the middle 80% of its filled states, over all its element's atoms, and its marks are the means around their 10% and 90% points. Its count includes its share of the bonds, so a formally empty shell has one too.", "Energies are from the valence-band top, and states are counted down to −12 eV, or −17 for Cs 5p, K 3p and Cl 3p. A shell may have gaps between its marks, so its centre is a mean and needn't be a level. Weight in a distant band can pull a mark far out, and the centre too.", "The U lowers the filled states of the shell that it acts on and raises the empty ones, so these figures depend on its size.", "The shares of the highest filled and the lowest empty state are means over any states that are degenerate with them. Those within 0.3 eV can differ, since a flatter band nearby can outweigh that state.", "The rest of the states lies in shells that aren't named, such as most elements' outer s, or in no orbital, as between the atoms. Most metals' empty p shells aren't projected on, so their neighbours' counts and shares take in part of that weight.", "The empty d shell of Cs isn't projected on, so the other atoms' shares take in part of that weight.", "These states are calculated without spin–orbit coupling, which would split Cs 5p.", "The remaining notes are on the crystal's structure and ground state.", "In our tests on five chlorides and bromides, the gap in r²SCAN with a U was up to 1.5 eV too narrow.", "r²SCAN+U+rVV10 can choose the wrong magnetic order, or give one to a crystal that really has none."], "values": {"filled_shells": {"Cs 5p": {"electrons_per_atom": 6.0, "centre_eV": -6.67, "lower_mark_eV": -6.8, "upper_mark_eV": -6.2}, "K 3p": {"electrons_per_atom": 6.0, "centre_eV": -12.65, "lower_mark_eV": -12.7, "upper_mark_eV": -12.6}, "Mn 3d": {"electrons_per_atom": 5.2, "centre_eV": -2.77, "lower_mark_eV": -4.1, "upper_mark_eV": -0.6}, "Cl 3p": {"electrons_per_atom": 5.7, "centre_eV": -2.24, "lower_mark_eV": -4.0, "upper_mark_eV": -1.0}}, "shares_within_0.3_eV_of_the_valence_band_top_percent": {"Cl 3p": 63, "Mn 3d": 35, "the rest": 2}, "shares_within_0.3_eV_of_the_conduction_band_bottom_percent": {"Mn 3d": 90, "Cl 3p": 3, "the rest": 7}, "shares_of_the_highest_filled_state_percent": {"Cl 3p": 65, "Mn 3d": 34, "the rest": 1}, "shares_of_the_lowest_empty_state_percent": {"Mn 3d": 86, "Cl 3p": 3, "the rest": 11}}, "structure": {"cell": {"a": 7.159, "c": 27.101}, "sites": [["Cs", "3a", 0, 0, 0], ["Cs", "3a", 0, 0, 0.2202], ["K", "3a", 0, 0, 0.4452], ["Mn", "3a", 0, 0, 0.6057], ["Mn", "3a", 0, 0, 0.7201], ["Mn", "3a", 0, 0, 0.8347], ["Cl", "9b", 0.1617, 0.8383, 0.7769], ["Cl", "9b", 0.1649, 0.8351, 0.5521], ["Cl", "9b", 0.1715, 0.8285, 0.3301]], "relaxed_in": "r²SCAN+U+rVV10 (U = 1.7 eV on Mn)", "starting_structure": "a calculated one, made by putting other elements into a structure from the Materials Project or the Crystallography Open Database and relaxing it with the learned potential PET-OMat"}, "ground_state": {"method": "r²SCAN+U+rVV10", "program": "our DFT code", "energy_above_hull_meV_per_atom": 14, "magnetic_order": "antiferromagnetic"}, "notes_on_the_results": {"notes": ["The highest energy at which Cs 5p holds most of the states is −6.51 eV, and the next band begins 1.55 eV above that. The highest energy at which K 3p holds most of the states is −12.61 eV, and the next band begins 5.75 eV above that."]}, "run_times": {"this_property": ["Our DFT code, r²SCAN+U+rVV10 single point with density of states (30 atoms, 4×4×4 k-mesh, 9×9×9 k-mesh for the density of states, spin-polarised): 3.8 min on 16 vCPUs (AMD EPYC)."]}}